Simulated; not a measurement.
{"formula": "FrReF6", "space_group": "R-3m", "property": "refractive index and optical absorption", "method": {"name": "r²SCAN by independent particles, moved to HSE06's gap, without excitons, local fields, phonons or spin–orbit coupling", "program": "dft", "known_error": "We have no test on magnets, and in our tests on 54 other crystals with direct gaps over 1.2 eV, it missed the refractive index measured below the gap by 3% on average."}, "notes": ["Spin–orbit coupling, which is left out, may change the gap and this spectrum.", "The onsets share the error of HSE06's gap. In our one test on a magnet of a 4d or 5d metal HSE06's gap was about 2 eV wider than the measured one, and in 44 magnetic insulators of 3d metals it missed by 0.7 eV on average.", "Coordinates of k are in the reciprocal axes of the conventional cell.", "The remaining notes are on the crystal's structure and ground state.", "Nearly all the compounds of Fr from which the hull is built are copies of like elements' compounds, so a missing competing phase is likelier than usual.", "The magnetic orders were compared without spin–orbit coupling, which is strong on Re, and can change which is lowest.", "r²SCAN can choose the wrong magnetic order, or give one to a crystal that really has none."], "caution": "Some of these results are doubtful; see the notes after them.", "values": {"refractive_index_at_long_wavelengths": 1.55, "electronic_permittivity": 2.4, "refractive_index_at_589_nm": 1.46, "refractive_index_at_589_nm_by_polarisation": {"across c": 1.45, "along c": 1.48}, "birefringence_at_long_wavelengths": 0.023, "birefringence_at_589_nm": 0.159, "abbe_number": null, "onset_of_direct_absorption_at_1_per_μm_eV": 1.99, "onset_above_band_gap_eV": 0.1, "onset_of_direct_absorption_at_10_per_μm_eV": 6.29, "direct_absorption_at_589_nm_per_μm": 1.4, "efficiency_of_an_ideal_solar_cell_0.5_μm_thick_by_direct_absorption_percent": 4.3}, "structure": {"cell": {"a": 8.148, "c": 8.246}, "sites": [["Fr", "3a", 0, 0, 0], ["Re", "3b", 0, 0, 0.5], ["F", "18h", 0.108, 0.892, 0.6362]], "relaxed_in": "r²SCAN", "starting_structure": "a guess, made by putting other elements into another crystal's structure, with its cell estimated from like compounds, by learned potentials and a fit to DFT's volumes"}, "ground_state": {"method": "r²SCAN", "program": "dft", "energy_above_hull_meV_per_atom": 0, "magnetic_order": "ferromagnetic", "kind_of_order_is_decided_in_this_method": false}, "notes_on_the_results": {"notes": ["Every transition is moved up by 1.49 eV, which makes the least direct gap 1.89 eV, as in HSE06. That is also its band gap.", "The transition across r²SCAN's least direct gap, at the zone-boundary point k = (0.5, 0.5, 0), is forbidden or nearly so: its Kane energy 2|p|²/m is under 0.01 eV. No transition at that point up to 3.0 eV higher has a mean Kane energy of 1 eV.", "The polarisations' onsets lie close together: their spread, from where one reaches 1 per μm to where all do, is 0.03 eV.", "Up to 9 eV, the mean ε₂, smoothed by 0.1 eV, has 5 peaks, of which the lowest in energy and the most prominent are 0.20 at 2.1 eV, 1.8 at 6.5 eV, 1.7 at 7.2 eV and 2.6 at 8.1 eV.", "Light of 589 nm lies above the direct gap, so the index there is the real part of a complex one, which we haven't tested and which can change fast with the wavelength. The mean index doesn't rise from 656 nm to 486, where it is 1.60 and 1.56, so it has no Abbe number.", "Sunlight (AM1.5G) offers 17.1 mA/cm² above the band gap of 1.89 eV, of which a film 500 nm thick on a mirror, with no reflection at its front, absorbs 3.0. With only the radiative loss of a perfect absorber with that gap, a film's efficiency would be 4.3%. That is as uncertain as the absorption near the edge.", "The shift exceeds the gap that it corrects, so the strength of the absorption near the edge is uncertain. Where that absorption is strong, the index is uncertain too, even at long wavelengths. In a magnet one shift for all transitions is crude, and those within an ion's own shell, which colour many such crystals, are missing. Its magnetic order, with its orbitals, has less symmetry than the given structure, and so adds to any difference between polarisations. Domains, or warmth, would average that part out. If p, d or f levels of Re form a band edge, spin–orbit coupling mixes them, which can brighten a weak or forbidden transition, though not one that parity forbids.", "The order of its spins splits polarisations that the given structure makes alike, so the spread of the onsets is unsure, and the birefringence may owe something to that order.", "The remaining notes are on the crystal's structure and ground state.", "The magnetic order is undecided, since the lowest states are too close to rank with confidence.", "The gap depends on the order: in r²SCAN and on the same k-points, another state, with opposed spins and no net moment, has a gap that is 0.09 eV wider.", "A distortion to a lower symmetry strains the crystal by up to 2.0% and shifts atoms by up to 0.02 Å, which is averaged out in the structure that is given.", "Without a U, the gap in r²SCAN of a compound with moments on an open d shell can be several times too narrow."]}, "run_times": {"this_property": ["HSE06 single point with band energies (8 atoms, 45 k-points, bands at 6 k-points, spin-polarised): 19 s on 16 vCPUs (Intel Xeon).", "r²SCAN single point with independent-particle optics, 2 runs (8 atoms, 240 k-points, spin-polarised): 22 s (1 k-point for the optics, 16 empty bands) and 2.9 min (37 empty bands, k·p interpolation between the k-points) on 16 vCPUs (Intel Xeon).", "Together these used 57 vCPU-minutes."]}}